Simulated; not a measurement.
{"formula": "AgMg2InTe4", "space_group": "I-42m", "property": "Seebeck coefficient against doping and temperature", "of": {"carriers": "electrons"}, "method": {"name": "Boltzmann equation at a constant relaxation time, on r²SCAN's bands with spin–orbit coupling and without rVV10", "program": "The DFT code and BoltzTraP2 26.3.1"}, "notes": ["BoltzTraP2 interpolated the bands from 114 k-points that symmetry leaves distinct, and misses further points near the edges by about 1 meV.", "Each mass is that of one parabolic band with as many electrons and the same conductivity or Seebeck coefficient.", "The values without an axis are for grains of all orientations side by side.", "While one sign of carrier conducts, the coefficient depends on how the relaxation time changes with energy, and not on its length. The second set of values has scattering in proportion to the density of states, which in doped crystals missed measurements by more, nearly always falling short, and sometimes had the wrong sign.", "Doping only moves the Fermi level in the static crystal's bands, which is crude at 10²¹ per cm³. Phonon drag and polarons are left out, and whether the crystal can be so doped or so heated isn't calculated.", "The remaining notes are on the crystal's structure and ground state.", "r²SCAN+rVV10 puts Cu's and Ag's filled d levels too high, so such a compound's gap is typically 0.6 to 1.1 eV too narrow, and can close.", "With spin–orbit coupling a gap in r²SCAN+rVV10 is usually too narrow, so it needn't be nearer the real one than the gap without."], "caution": "Some of these results are doubtful; see the notes after them.", "values": {"net_doping_per_cm3": [1e+18, 1e+19, 1e+20, 1e+21], "seebeck_coefficient_microvolt_per_K": {"300 K": [-267, -108, -67, -30], "600 K": [-394, -220, -123, -55], "900 K": [-504, -317, -176, -75]}, "seebeck_coefficient_with_scattering_by_density_of_states_microvolt_per_K": {"300 K": [-210, -56, 7, 36], "600 K": [-299, -116, 6, 46], "900 K": [-375, -184, -29, 43]}, "seebeck_coefficient_by_axis_microvolt_per_K": {"a": {"300 K": [-267, -109, -68, -37], "600 K": [-396, -222, -128, -65], "900 K": [-510, -324, -185, -86]}, "c": {"300 K": [-266, -107, -63, 2], "600 K": [-389, -214, -110, -9], "900 K": [-487, -299, -151, -27]}}, "conductivity_over_relaxation_time_1e18_per_ohm_m_s": {"300 K": [0.16, 1.4, 9.3, 39], "600 K": [0.13, 1.2, 8.2, 36], "900 K": [0.091, 0.87, 6.6, 32]}, "conductivity_over_relaxation_time_by_axis_1e18_per_ohm_m_s": {"a": {"300 K": [0.17, 1.5, 10, 48], "600 K": [0.14, 1.3, 9.0, 44], "900 K": [0.1, 0.95, 7.4, 39]}, "c": {"300 K": [0.14, 1.2, 7.8, 21], "600 K": [0.11, 1.0, 6.7, 19], "900 K": [0.075, 0.71, 5.1, 17]}}, "undoped_seebeck_coefficient_microvolt_per_K": {"900 K": -450}, "undoped_seebeck_coefficient_with_scattering_by_density_of_states_microvolt_per_K": {"900 K": -790}, "undoped_seebeck_coefficient_by_axis_microvolt_per_K": {"a": {"900 K": -476}, "c": {"900 K": -381}}, "undoped_conductivity_over_relaxation_time_1e18_per_ohm_m_s": {"900 K": 0.00058}, "undoped_conductivity_over_relaxation_time_by_axis_1e18_per_ohm_m_s": {"a": {"900 K": 0.00062}, "c": {"900 K": 0.00049}}, "undoped_carriers_of_each_sign_per_cm3": {"900 K": 4700000000000000.0}, "fermi_level_above_the_conduction_band_bottom_eV": {"300 K": [-0.01, 0.09, 0.26, 0.5], "600 K": [-0.09, 0.04, 0.23, 0.48], "900 K": [-0.22, -0.04, 0.17, 0.45]}, "conductivity_mass_in_electron_masses": {"300 K": [0.18, 0.2, 0.3, 0.73], "600 K": [0.22, 0.24, 0.34, 0.79], "900 K": [0.31, 0.32, 0.43, 0.89]}, "seebeck_mass_in_electron_masses": {"300 K": [0.17, 0.18, 0.49, 0.99], "600 K": [0.23, 0.26, 0.5, 0.94], "900 K": [0.36, 0.39, 0.56, 0.87]}, "highest_power_factor_over_relaxation_time_1e10_W_per_m_K2_s": {"300 K": 4.2, "600 K": 14, "900 K": 24}, "doping_at_that_power_factor_per_cm3": {"300 K": 1e+20, "600 K": 2e+20, "900 K": 3e+20}, "seebeck_coefficient_at_that_power_factor_microvolt_per_K": {"300 K": -62, "600 K": -94, "900 K": -125}, "with_a_coefficient_of_at_least_100_microvolt_per_K": {"highest_power_factor_over_relaxation_time_1e10_W_per_m_K2_s": {"300 K": 1.7, "600 K": 14}, "doping_at_that_power_factor_per_cm3": {"300 K": 1e+19, "600 K": 2e+20}, "seebeck_coefficient_at_that_power_factor_microvolt_per_K": {"300 K": -101, "600 K": -101}}, "gap_of_these_bands_eV": 1.47}, "structure": {"cell": {"a": 6.484, "c": 12.718}, "sites": [["Ag", "2a", 0, 0, 0], ["Mg", "4d", 0, 0.5, 0.25], ["In", "2b", 0, 0, 0.5], ["Te", "8i", 0.2496, 0.2496, 0.1259]], "relaxed_in": "r²SCAN+rVV10", "starting_structure": "a calculated one from the Alexandria database"}, "ground_state": {"method": "r²SCAN+rVV10", "program": "dft", "energy_above_hull_meV_per_atom": 9, "magnetic_order": "none"}, "notes_on_the_results": {"notes": ["The bands have a gap of 1.47 eV, against a gap of 1.69 eV without spin–orbit coupling.", "Within 0.3 eV of their bottom, the conduction bands have minima at Γ (one valley) and at the zone-boundary point k = (0.5, 0.5, 0) (2 valleys, 0.19 eV higher). Here k is in the reciprocal axes of the conventional cell. Valleys with a barrier of under 15 meV between them count as one.", "The undoped values hang on the gap, and the coefficient above all on the assumption that electrons and holes have the same relaxation time. At 900 K they hold only for a perfect crystal, since a real one's defects can outnumber so few carriers. At 900 K the coefficient can be tens of μV/K off, since the sums count no state over 18 kT from the Fermi level. At 300 and 600 K the gap is too wide for the sums to give them.", "The highest power factor is sought among the dopings of 10¹⁷ to 10²¹ per cm³ that give the coefficient the carriers' own sign, and leave the Fermi level within 0.5 eV of the gap. At 300 and 600 K its coefficient is under 100 μV/K in size, so the carriers' own conduction of heat would leave a poor thermoelectric."], "on_the_method": {"known_error": "In our only tests with gaps over 1 eV in r²SCAN, on three oxides and TiCoSb, whose gaps reach 2.2 eV, it fell short of all 14 measured coefficients, typically by a third."}}, "run_times": {"this_property": ["r²SCAN single point, 2 runs (8 atoms): 8 s (32 k-points) and 9 s (147 k-points) on 4 vCPUs.", "r²SCAN single point with band energies, 2 runs (8 atoms, 32 k-points): 5 s (bands at 3 k-points) and 9 s (bands at 39 k-points) on 4 vCPUs.", "r²SCAN+SOC single point with band energies, 3 runs (8 atoms, 32 k-points): from 17 s (bands at 20 k-points) to 42 s (bands at 81 k-points) on 16 vCPUs (AMD EPYC), summing to 81 s.", "r²SCAN+SOC single point with band energies (8 atoms, 32 k-points, bands at 3 k-points): 22 s on 4 vCPUs (AMD EPYC).", "BoltzTraP2, band interpolation and Boltzmann transport (8 atoms, 12 bands, 114 irreducible k-points): 7 s on 4 vCPUs (AMD EPYC).", "BoltzTraP2, band interpolation and search for valleys (8 atoms, 12 bands, 114 irreducible k-points): 6 s on 4 vCPUs (AMD EPYC).", "Together these used 26 vCPU-minutes."]}}